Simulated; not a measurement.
{"formula": "Ba3IrO6", "space_group": "Fm-3m", "property": "magnetic ground state among collinear orders", "method": {"name": "r²SCAN", "program": "dft", "known_error": "On insulators without a U in our tests, it told rightly whether a magnet has a net moment or is an antiferromagnet in 124 of 135, missed measured ordered moments by 0.4 μB on average, and gave an order to 9 of 22 that really have none. Its competing phases and elements may have used one too. Put on one zero, their energies agreed within 0.13 meV per atom in nine of ten, but about one magnetic run in fifty ended in another state."}, "notes": ["The moments are spins alone, and a site's is that within a sphere whose radius is about 0.4 of its atom's shortest bond. That holds only a third to three quarters of a 4d or 5d ion's spin.", "The values with spin–orbit coupling rest on a further run, with no atom moved and the spins started along c. All the others leave it out.", "The magnetic orders were compared without spin–orbit coupling, which is strong on Ir, and can change which is lowest."], "caution": "Some of these results are doubtful; see the notes after them.", "structure": {"cell": {"a": 8.804}, "sites": [["Ba", "4a", 0, 0, 0], ["Ba", "8c", 0.25, 0.25, 0.25], ["Ir", "4b", 0.5, 0.5, 0.5], ["O", "24e", 0.282, 0, 0]], "relaxed_in": "r²SCAN", "starting_structure": "a calculated one from the Open Quantum Materials Database"}, "values": {"magnetic_order": "antiferromagnetic", "kind_of_order_is_decided_in_this_method": true, "net_moment_μB_per_formula_unit": 0.0, "site_moments_μB": {"Ir": [1.18, -1.18], "O": [0.15, -0.15]}, "with_spin_orbit": {"sizes_of_spin_moments_μB": {"Ir": 1.12}}, "without_it_on_the_same_k_points": {"sizes_of_spin_moments_μB": {"Ir": 1.18}}, "list_of_orders": [{"order": "the ground state's order (spins opposed in 2/3 of the Ir–Ir pairs at 6.23 Å)", "energy_meV_per_magnetic_atom": -48}, {"order": "spins opposed in half of the Ir–Ir pairs at 6.23 Å", "energy_meV_per_magnetic_atom": -38}, {"order": "parallel spins", "energy_meV_per_magnetic_atom": 0}, {"order": "no moments", "energy_meV_per_magnetic_atom": 622}]}, "ground_state": {"method": "r²SCAN", "program": "dft", "energy_above_hull_meV_per_atom": 47}, "notes_on_the_results": {"notes": ["By their coarse meshes of k-points, the list's energies can be several meV off.", "The crystal lies 47 meV per atom above another structure of this formula, one from OQMD in space group C2/m.", "Spins are opposed in 2/3 of the Ir–Ir pairs at 6.23 Å and in none at 8.80 Å. The spins form alternating (100) layers, 4.4 Å apart. With its spins parallel, the net moment is 3.00 μB per formula unit, which counts the spin outside the spheres too.", "This is the lowest state found from four collinear starts. The list's distances and energies, per Ir, are from rougher runs with fewer k-points, on the structure relaxed from parallel spins. With the full k-points, and relaxed only where that promised a gain, this state lies 48 meV per Ir below parallel spins. Relaxing this order promised next to no gain, so its structure is the one to which the parallel start relaxed. In the list, the state at +622 is a metal.", "Without a U, the gap in r²SCAN of a compound with moments on an open d shell can be several times too narrow."]}}